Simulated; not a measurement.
{"material": "Ag(111) on GeO₂(101) (rutile structure)", "family": "metal films on oxides and halides", "design": {"metal": "Ag(111)", "substrate": "r-GeO2(101)"}, "interface": "Ag(111) on GeO₂(101) (rutile structure)", "metal_structure": "fcc", "model": "A clean film on a clean face, at 0 K. It is strained to a common cell with at least six of its atoms to a layer, and never to a smaller one or a multiple of that, even where the two lattices match, so it usually meets the face at many different sites. The work of adhesion is the work to part them, or twice the metal's surface energy if that is less. The contact angle follows from it by the Young–Dupré equation.", "method": "r²SCAN+rVV10 with PAW at 450 eV, in the DFT code. The learned potential PET-MAD searched for the face's reconstruction and the film's placing, and DFT relaxed the lowest that it found, with the ceramic's lower half held and the film's outer layers rigid. There is no dipole correction. Each material's crystal and surface energy, and an insulator's band edges, were calculated once beforehand, and aren't among this design's timed runs.", "check_against_measurements": {"summary": "The work of adhesion was compared with published wetting, mostly read at second hand (Harding 1970, Ogino 1973, Li 1992, Gladkikh 2015, and others). Nearly all is of liquid drops, whose works were divided by 0.78, the median ratio of the liquids' measured tensions to the calculated surface energies. On 46 pairs, changes were 0.73 J/m² off, against 0.84 for predicting none, but changes of substrate alone were no better than predicting none, and Fe, Co and Ni on silica came out about 1 J/m² too low. So the least change is supported only for a change of metal. A single contact angle, fitted to all pairs, does better, at 0.60. Pairs that reacted in the laboratory were left out, though some are allowed here, such as Ti on MgO. The angle was not scored, and the height and the barrier are unchecked. Three pairs that were found later, on Y₂O₃ and BaTiO₃, were missed by 0.4 to 0.6 J/m², and leave those figures nearly as they are. Only 16 of the listed crystals were compared, so the rest are unchecked, as are films of Sb, Bi and compounds.", "properties": {"work of adhesion": {"bar": "missed, with an error in a change of 0.73 J/m² where at most 0.45 was allowed, and 73% of signs right where 80% were needed", "least_change_taken_as_resolved": "0.8 J/m²"}}, "failed": {"a work of adhesion's change between two substrates": "an error in a change of 0.68 J/m², against a bar of 0.45 and 0.60 for predicting no change"}}, "known_limit": "The work to part is the strained film's, while the metal's surface energy is the unstrained one. The contact angle, the cap on the work of adhesion and any interface energy therefore mix the two, and may be biased where the strain changes the film's area by over 5%, as it does in this cell. The size of that bias wasn't calculated.", "warnings": ["A barrier below about 1 eV may be no barrier at all, since r²SCAN's Fermi level stops near its own conduction edge, which lies up to 0.8 eV below HSE06's."], "work_of_adhesion_J_per_m2": 1.04, "work_to_part_J_per_m2": 1.04, "work_to_part_before_sides_relax_J_per_m2": 1.19, "work_to_part_by_PET_MAD_J_per_m2": 0.64, "contact_angle_degrees": 99, "metal_surface_energy_J_per_m2": 1.24, "ceramic_surface_energy_mean_of_both_faces_J_per_m2": 2.03, "first_layer_above_highest_ceramic_atom_angstrom": 2.18, "first_layer_to_nearest_ceramic_atom": {"Ag–O": {"least_angstrom": 2.31, "mean_angstrom": 2.54}, "Ag–Ge": {"least_angstrom": 3.26, "mean_angstrom": 3.38}}, "in_the_top_angstrom_of_a_cell_of_the_bare_face": "2 O and 2 Ge", "area_angstrom2": 46.2, "film_principal_strains": [0.0519, 0.0174], "angle_as_laid_between_film_shortest_in_plane_bond_and_face_shortest_repeat_degrees": 0.0, "k_mesh": [5, 3, 1], "electron_barrier_with_HSE06_edges_eV": 0.43, "ceramic_HSE06_gap_on_its_mesh_eV": 3.82, "barrier_range_over_the_middle_atoms_eV": 0.22, "barrier_definition": "The bulk's HSE06 conduction edge, lined up on the electrostatic potential at the slab's middle atoms, less the slab's r²SCAN+rVV10 Fermi level. The range is the span of those atoms' line-ups. That span is between single sites of a thin, relaxed slab, and isn't the mean's error. In 173 test designs the innermost atoms alone moved the mean by at most about 0.25 eV.", "bulk_HSE06_and_r2SCAN_edges_seconds_on_16_CPUs": 10, "structure_relaxed_by_PET_MAD": {"cell_angstrom": [[-5.251, 0.0, 0.0], [0.0, -8.795, 0.0], [0.0, 0.0, 29.127]], "elements": ["O", "O", "O", "O", "Ge", "Ge", "Ge", "Ge", "O", "O", "O", "O", "O", "O", "O", "O", "Ge", "Ge", "Ge", "Ge", "O", "O", "O", "O", "O", "O", "O", "O", "Ge", "Ge", "Ge", "Ge", "O", "O", "O", "O", "O", "O", "O", "O", "Ge", "Ge", "Ge", "Ge", "O", "O", "O", "O", "Ag", "Ag", "Ag", "Ag", "Ag", "Ag", "Ag", "Ag", "Ag", "Ag", "Ag", "Ag", "Ag", "Ag", "Ag", "Ag", "Ag", "Ag", "Ag", "Ag", "Ag", "Ag", "Ag", "Ag"], "positions_angstrom": [[-4.482, -1.453, 5.5], [-4.482, -5.85, 5.5], [-1.856, -0.744, 5.5], [-1.856, -5.141, 5.5], [-0.709, -1.858, 6.359], [-0.709, -6.256, 6.359], [-3.334, -4.736, 6.359], [-3.334, -0.338, 6.359], [-1.984, -2.987, 7.022], [-1.984, -7.385, 7.022], [-4.609, -3.606, 7.022], [-4.609, -8.004, 7.022], [-0.589, -1.297, 8.082], [-0.589, -5.695, 8.082], [-3.214, -0.901, 8.081], [-3.214, -5.298, 8.081], [-2.072, -2.256, 8.756], [-2.072, -6.653, 8.756], [-4.697, -4.34, 8.756], [-4.697, -8.738, 8.756], [-3.576, -3.053, 9.501], [-3.576, -7.451, 9.501], [-0.95, -3.543, 9.501], [-0.95, -7.941, 9.501], [-2.139, -1.356, 10.459], [-2.138, -5.755, 10.459], [-4.764, -0.841, 10.46], [-4.764, -5.239, 10.459], [-3.652, -2.154, 11.157], [-3.653, -6.552, 11.161], [-1.027, -4.442, 11.158], [-1.028, -0.044, 11.161], [-2.519, -3.525, 11.872], [-2.52, -7.92, 11.878], [-5.144, -3.069, 11.873], [-5.145, -7.47, 11.876], [-1.103, -0.845, 12.929], [-1.106, -5.252, 12.929], [-3.731, -1.343, 12.93], [-3.729, -5.748, 12.927], [-5.278, -2.357, 13.534], [-5.286, -6.763, 13.539], [-2.655, -4.238, 13.532], [-2.661, -8.626, 13.542], [-1.47, -3.05, 14.386], [-1.472, -7.457, 14.422], [-4.094, -3.547, 14.39], [-4.1, -7.932, 14.417], [-9.258, -7.003, 16.678], [-6.66, -5.551, 16.684], [-9.275, -9.938, 16.69], [-6.631, -8.492, 16.674], [-9.295, -12.902, 16.695], [-6.664, -11.388, 16.701], [-5.726, -7.021, 18.961], [-8.376, -5.552, 18.952], [-5.746, -9.95, 18.953], [-8.347, -8.482, 18.963], [-5.746, -12.879, 18.966], [-8.371, -11.421, 18.967], [-7.454, -7.024, 21.274], [-4.829, -5.558, 21.274], [-7.454, -9.956, 21.274], [-4.829, -8.49, 21.274], [-7.454, -12.888, 21.274], [-4.829, -11.422, 21.274], [-9.204, -7.024, 23.627], [-6.579, -5.558, 23.627], [-9.204, -9.956, 23.627], [-6.579, -8.49, 23.627], [-9.204, -12.888, 23.627], [-6.579, -11.422, 23.627]]}, "structure_relaxed_by_DFT": {"cell_angstrom": [[-5.251, 0.0, 0.0], [0.0, -8.795, 0.0], [0.0, 0.0, 29.127]], "elements": ["O", "O", "O", "O", "Ge", "Ge", "Ge", "Ge", "O", "O", "O", "O", "O", "O", "O", "O", "Ge", "Ge", "Ge", "Ge", "O", "O", "O", "O", "O", "O", "O", "O", "Ge", "Ge", "Ge", "Ge", "O", "O", "O", "O", "O", "O", "O", "O", "Ge", "Ge", "Ge", "Ge", "O", "O", "O", "O", "Ag", "Ag", "Ag", "Ag", "Ag", "Ag", "Ag", "Ag", "Ag", "Ag", "Ag", "Ag", "Ag", "Ag", "Ag", "Ag", "Ag", "Ag", "Ag", "Ag", "Ag", "Ag", "Ag", "Ag"], "positions_angstrom": [[-4.482, -1.453, 5.5], [-4.482, -5.85, 5.5], [-1.856, -0.744, 5.5], [-1.856, -5.141, 5.5], [-0.709, -1.858, 6.359], [-0.709, -6.256, 6.359], [-3.334, -4.736, 6.359], [-3.334, -0.338, 6.359], [-1.984, -2.987, 7.022], [-1.984, -7.385, 7.022], [-4.609, -3.606, 7.022], [-4.609, -8.004, 7.022], [-0.589, -1.297, 8.082], [-0.589, -5.695, 8.082], [-3.214, -0.901, 8.081], [-3.214, -5.298, 8.081], [-2.072, -2.256, 8.756], [-2.072, -6.653, 8.756], [-4.697, -4.34, 8.756], [-4.697, -8.738, 8.756], [-3.576, -3.053, 9.501], [-3.576, -7.451, 9.501], [-0.95, -3.543, 9.501], [-0.95, -7.941, 9.501], [-2.133, -1.351, 10.438], [-2.133, -5.751, 10.436], [-4.759, -0.844, 10.436], [-4.757, -5.243, 10.438], [-3.639, -2.153, 11.183], [-3.638, -6.553, 11.186], [-1.013, -4.441, 11.183], [-1.014, -0.042, 11.187], [-2.522, -3.531, 11.872], [-2.518, -7.924, 11.883], [-5.147, -3.063, 11.875], [-5.144, -7.465, 11.881], [-1.092, -0.847, 12.911], [-1.097, -5.256, 12.898], [-3.722, -1.339, 12.898], [-3.72, -5.745, 12.91], [-5.271, -2.34, 13.556], [-5.277, -6.743, 13.564], [-2.647, -4.253, 13.553], [-2.651, -8.646, 13.567], [-1.478, -3.056, 14.371], [-1.482, -7.447, 14.412], [-4.101, -3.539, 14.377], [-4.109, -7.938, 14.408], [-9.281, -6.989, 16.592], [-6.681, -5.556, 16.573], [-9.305, -9.945, 16.57], [-6.654, -8.517, 16.579], [-9.317, -12.917, 16.619], [-6.689, -11.385, 16.629], [-5.737, -7.023, 18.849], [-8.376, -5.556, 18.85], [-5.748, -9.948, 18.849], [-8.36, -8.483, 18.84], [-5.765, -12.885, 18.859], [-8.391, -11.417, 18.859], [-7.457, -7.02, 21.136], [-4.832, -5.554, 21.136], [-7.457, -9.952, 21.136], [-4.832, -8.486, 21.136], [-7.457, -12.884, 21.136], [-4.832, -11.418, 21.136], [-9.208, -7.02, 23.489], [-6.582, -5.554, 23.489], [-9.208, -9.952, 23.489], [-6.582, -8.486, 23.489], [-9.208, -12.884, 23.489], [-6.582, -11.418, 23.489]]}, "run_times": ["search of a film's placings with PET-MAD (72 atoms): 55 s on 16 vCPUs (AMD EPYC).", "r²SCAN+rVV10 relaxation of a slab, 5 runs (24 to 72 atoms): 29 to 297 s each on 16 vCPUs (AMD EPYC, Intel Xeon).", "r²SCAN+rVV10 levels of a slab (72 atoms): 100 s on 16 vCPUs (Intel Xeon)."]}